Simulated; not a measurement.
{"formula": "Na3WO4Cl", "space_group": "P4/nmm", "property": "a calculation that gave no result", "of": "the paramagnet's gap, local moments and mass enhancement, from its d electrons' repulsion", "method": {"name": "DFT+DMFT, starting from the crystal as relaxed in r²SCAN", "program": "Quantum ESPRESSO 7.5", "settings": {"double_counting": "following", "kelvin": 600, "anion_u": true}, "in_general": "Dynamical mean-field theory solves open d shells' density–density repulsion by quantum Monte Carlo, without magnetic order, spin–orbit coupling or correlations between atoms. It starts from DFT, with a fixed U lowering anions' p levels. U is from linear response (±0.5 eV), and J 70% of the atom's. Gaps are mostly within 1 eV of measurement (Fe₂O₃'s is nearly doubled), γ within about threefold. Some Mott insulators stay metallic. Its bands are r²SCAN's, or PBEsol's if that loop fails, lets a d count run away or loses a high spin. In our tests its gaps on r²SCAN's and PBEsol's bands differed by up to about 0.8 eV, either way. On r²SCAN's its γ was lower in 9 of 10 metals, typically by 15%, and so further below measurement in 8. On r²SCAN's bands over a third of the high-spin oxides of Mn, Fe and Co didn't settle, and so got no values. On PBEsol's, the fluoride MnF₂'s gap is 2 to 4 eV too narrow. Quantum ESPRESSO gives the bands and U. TRIQS gives the orbitals and lattice sums, and w2dynamics the Monte Carlo, which TRIQS repeats. Our own scripts run the loop, fit the self-energy, and derive gaps, masses and γ."}, "notes": ["Its times may leave out other runs that it had begun."], "structure": {"origin_choice": 2, "cell": {"a": 7.466, "c": 5.31}, "sites": [["Na", "2c", 0.25, 0.25, 0.3536], ["Na", "4d", 0, 0, 0], ["W", "2b", 0.75, 0.25, 0.5], ["O", "8i", 0.25, 0.5593, 0.298], ["Cl", "2c", 0.25, 0.25, 0.8386]], "relaxed_in": "r²SCAN", "starting_structure": "a measured one from the Crystallography Open Database"}, "notes_on_the_results": {"notes": ["In PBEsol without spin, the d shell of W has under 0.25 states in the nearest 1.5 eV of the filled bands or of the empty ones. That is this method's cut-off, so it finds no open shell to correlate."]}, "run_times": {"this_calculation": ["Quantum ESPRESSO, PBEsol ground state with its orbital projections (18 atoms): 47 s on 16 vCPUs (AMD EPYC)."]}}